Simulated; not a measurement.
{"formula": "CaY3Zn4", "space_group": "P4/mmm", "property": "electric field gradients and quadrupole couplings", "method": {"name": "r²SCAN", "program": "dft", "known_error": "In our tests on 74 crystals, 83 quadrupole couplings of various elements lay typically 10% from the measured ones, and within 25% four times in five, though small ones can be far off."}, "notes": ["The gradients are for atoms at rest. Vzz is the tensor's principal value of largest size. A coupling is the size of eQVzz/h, for the isotope's tabulated quadrupole moment Q (Stone, IAEA, INDC(NDS)-0833, 2021). A site's number counts its element's sites in the structure's order."], "caution": "Some of these results are doubtful; see the notes after them.", "values": {"sites": {"Ca": {"Vzz_1e21_V_per_m2": 0.1, "asymmetry": 0.0, "isotope": "43Ca", "quadrupole_coupling_size_MHz": 0.101, "highest_NQR_line_MHz": 0.022}, "Y1": {"Vzz_1e21_V_per_m2": 2.9, "asymmetry": 0.0}, "Y2": {"Vzz_1e21_V_per_m2": -2.86, "asymmetry": 0.0}, "Y3": {"Vzz_1e21_V_per_m2": -0.45, "asymmetry": 0.0}, "Zn": {"Vzz_1e21_V_per_m2": -0.82, "asymmetry": 0.97, "Vzz_axis": "at right angles to c", "isotope": "67Zn", "quadrupole_coupling_size_MHz": 2.41, "highest_NQR_line_MHz": 0.639}}}, "structure": {"cell": {"a": 5.061, "c": 7.163}, "sites": [["Ca", "1a", 0, 0, 0], ["Y", "1b", 0, 0, 0.5], ["Y", "1c", 0.5, 0.5, 0], ["Y", "1d", 0.5, 0.5, 0.5], ["Zn", "4i", 0, 0.5, 0.2571]], "relaxed_in": "r²SCAN", "starting_structure": "a calculated one from the Alexandria database"}, "ground_state": {"method": "r²SCAN", "program": "dft", "energy_above_hull_meV_per_atom": 10, "magnetic_order": "none"}, "notes_on_the_results": {"notes": ["At Ca, Y1, Y2 and Y3, a coarser mesh of k-points may change the gradient by up to a quarter, or by 0.04 × 10²¹ V/m² where it is small.", "Where the asymmetry is near 1, Vzz's sign and axis say little."]}, "run_times": {"this_property": ["r²SCAN single point with electric field gradients (8 atoms, 2,048 k-points): 10 s on 16 vCPUs (AMD EPYC).", "r²SCAN single point with electric field gradients (8 atoms, 972 k-points): 20 s on 4 vCPUs (AMD EPYC).", "Together these used 4.0 vCPU-minutes."]}}